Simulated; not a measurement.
{"formula": "La2O3", "space_group": "Ia-3", "property": "a dopant's or impurity's charge states, levels and formation energy", "of": {"defect": "interstitial W"}, "series": ["Guests between the atoms in La2O3 (Ia-3)", "W between the atoms in different crystals"], "results": {"r²SCAN": {"method": {"name": "r²SCAN supercell at one k-point, searched from several starting structures in PBEsol, corrected for its size, and set against HSE06's band edges, with the energies of the states that are stable or nearly so from a larger supercell of 160 atoms", "program": "VASP 6.6.1 for the supercells and the alignment of the band edges, and our DFT code for the host's permittivities, gap in HSE06 and competing phases, with our own scripts for the search, the relaxations and the size correction", "known_error": "As it's run here, against 10 measured levels of interstitials (all in Si or Ge), this method was 0.08 eV off on average, or 7% of the gap (18% at worst), where guessing mid-gap is 27% off. Any that it didn't find in the gap (2) count as at its edge. That passed our mark. As it's run here, against 33 measured levels of 4d and 5d metals on a site (21 in Si or Ge), this method was 0.18 eV off on average, or 14% of the gap (35% at worst), and mostly too high, where guessing mid-gap is 26% off. Any that it didn't find in the gap (5) count as at its edge. That passed our mark. The tests of the method as it's run here weren't blind: the calculation, and our rules for which values count, were refined after results on those cases had been seen, though nothing was fitted to them. Formation energies were checked only for 8 interstitial 3d metals in Si, and were 0.43 eV (16%) from measured ones on average, and mostly too low.", "formation_energies": "They are VASP's, all lowered by 0.14 eV, which is our DFT code's difference from it on single points at a charge of +3, each with its own elements. That is because VASP's PAW files here are lighter. At a charge of +6 the shifted energy still lies about 0.29 eV above our DFT code's."}, "values": {"host_band_gap_in_HSE06_eV": 4.92, "stable_charges": [6, 5, 4, 3, 2, 1, 0], "further_charges_may_be_stable": true, "transition_levels": [{"charges": "+6/+5", "above_valence_band_eV": 1.93, "below_conduction_band_eV": 3.0}, {"charges": "+5/+4", "above_valence_band_eV": 2.26, "below_conduction_band_eV": 2.66}, {"charges": "+4/+3", "above_valence_band_eV": 2.43, "below_conduction_band_eV": 2.5}, {"charges": "+3/+2", "above_valence_band_eV": 3.22, "below_conduction_band_eV": 1.7}, {"charges": "+2/+1", "above_valence_band_eV": 3.33, "below_conduction_band_eV": 1.6}, {"charges": "+1/0", "above_valence_band_eV": 3.8, "below_conduction_band_eV": 1.12}], "formation_energy_with_fermi_level_at_valence_band_top_eV": {"+6": -11.36, "+5": -9.43, "+4": -7.17, "+3": -4.74, "+2": -1.51, "+1": 1.81, "0": 5.61}, "formation_energy_with_fermi_level_in_mid_gap_eV": 2.65, "growth_for_these_energies": {"favours_the_defect": "most", "chemical_potentials_from_elements_at_0_K_eV": {"W": 0.0}, "in_equilibrium_with": ["elemental W"]}, "unpaired_electrons": {"+6": 0, "+5": 1, "+4": 2, "+3": 3, "+2": 2, "+1": 1, "0": 0}, "capture_of_a_carrier": {"charge_before": 4, "captures": "electron", "zero_phonon_line_eV": 2.5, "relaxation_energy_eV": 1.04, "mean_phonon_energy_meV": 48, "huang_rhys_factor": 21.7, "classical_barrier_to_nonradiative_capture_eV": 0.5, "emission_peak_if_radiative_eV": 1.45, "emission_width_at_300_K_eV": 0.62}}, "bader_charges": {"method": "Bader's partition of r²SCAN's density in our DFT code, on VASP's structures and spins, in units of e. They are usually much smaller than formal charges.", "by_the_cell's_charge": {"+6": {"guest": 3.03, "nearest_neighbours": [{"element": "O", "count": 6, "mean_charge": -1.26, "in_the_perfect_crystal": -1.4}]}, "+5": {"guest": 2.69, "nearest_neighbours": [{"element": "O", "count": 6, "mean_charge": -1.3, "in_the_perfect_crystal": -1.4}]}, "+4": {"guest": 2.34, "nearest_neighbours": [{"element": "O", "count": 6, "mean_charge": -1.33, "in_the_perfect_crystal": -1.4}]}, "+3": {"guest": 1.9, "nearest_neighbours": [{"element": "O", "count": 6, "mean_charge": -1.36, "in_the_perfect_crystal": -1.4}]}, "+2": {"guest": 1.53, "nearest_neighbours": [{"element": "O", "count": 6, "mean_charge": -1.36, "in_the_perfect_crystal": -1.4}]}, "+1": {"guest": 1.16, "nearest_neighbours": [{"element": "O", "count": 6, "mean_charge": -1.36, "in_the_perfect_crystal": -1.4}]}, "0": {"guest": 0.75, "nearest_neighbours": [{"element": "O", "count": 6, "mean_charge": -1.37, "in_the_perfect_crystal": -1.4}]}}}, "second_code": {"method": "Our DFT code repeated the stable states in r²SCAN as single points on VASP's structures and spins, with its own PAW files and its own energies of the elements. It then searched each for a lower electronic state, with the spin free and the atoms held. The structures, the band edges, any change in a larger supercell and any hydrogen-like estimate are taken from the first calculation, so those aren't checked.", "levels_above_valence_band": {"(+6/+5)": {"VASP_eV": 1.93, "dft_eV": 2.03, "difference_as_percent_of_the_gap": 2.1}, "(+5/+4)": {"VASP_eV": 2.26, "dft_eV": 2.37, "difference_as_percent_of_the_gap": 2.2}, "(+4/+3)": {"VASP_eV": 2.43, "dft_eV": 2.51, "difference_as_percent_of_the_gap": 1.6}, "(+3/+2)": {"VASP_eV": 3.22, "dft_eV": 3.28, "difference_as_percent_of_the_gap": 1.1}, "(+2/+1)": {"VASP_eV": 3.33, "dft_eV": 3.37, "difference_as_percent_of_the_gap": 1.0}, "(+1/0)": {"VASP_eV": 3.8, "dft_eV": 3.82, "difference_as_percent_of_the_gap": 0.4}}, "formation_energy_from_the_elements_in_mid_gap": {"VASP_eV": 2.79, "dft_eV": 2.65, "difference_as_percent": -5.1}, "search_by_charge": {"+6": "It found no state more than 0.05 eV lower.", "+5": "It found no state more than 0.05 eV lower.", "+4": "It found no state more than 0.05 eV lower.", "+3": "It found no state more than 0.05 eV lower.", "+2": "It found no state more than 0.05 eV lower.", "+1": "It found no state more than 0.05 eV lower.", "0": "It found no state more than 0.05 eV lower."}}, "g0w0": {"method": "Our DFT code ran G₀W₀ from r²SCAN, without spin–orbit coupling, on the host's own cell, with a k-mesh of 2×2×2, and on the defect's closed shells, with the supercell's 80 sites and one k-point. A closed shell's quasiparticle gives the level with the atoms held, and our own code corrects that for the cell's size, taking its charge as a point. VASP's energy of the relaxation that follows is added where an electron leaves, and subtracted where one arrives. A level that takes several electrons at once is the mean of its steps. These levels weren't converged in the cell's size or checked against measurements, and a d or f level can depend strongly on the functional from which G₀W₀ starts.", "host's_gap_eV": 5.26, "levels": {"(+6/+5)": {"r²SCAN's_level_as_percent_of_HSE06's_gap": 39, "G₀W₀'s_level_above_its_valence_band_eV": 2.1, "as_percent_of_its_gap": 40, "steps": [{"from_charge": 6, "to_charge": 5, "G₀W₀'s_level_with_the_atoms_held_eV": 3.17, "r²SCAN's_relaxation_energy_eV": 1.0, "change_in_a_larger_supercell_eV": -0.07}]}, "(+1/0)": {"r²SCAN's_level_as_percent_of_HSE06's_gap": 77, "G₀W₀'s_level_above_its_valence_band_eV": 4.01, "as_percent_of_its_gap": 76, "steps": [{"from_charge": 0, "to_charge": 1, "G₀W₀'s_level_with_the_atoms_held_eV": 3.26, "r²SCAN's_relaxation_energy_eV": 0.75}]}}}}, "HSE06": {"method": {"name": "HSE06 supercell at one k-point, with the atoms relaxed from where r²SCAN left them after a search in PBEsol, and corrected for its size, with r²SCAN's changes of energy in a larger supercell of 160 atoms", "program": "Our DFT code, after the semilocal runs in VASP 6.6.1, with our own scripts for the search, the relaxations and the size correction", "known_error": "As it's run here, against 9 measured levels of interstitials (all in Si or Ge), this method was 0.13 eV off on average, or 12% of the gap (28% at worst), where guessing mid-gap is 26% off. Any that it didn't find in the gap (2) count as at its edge. That missed our pass mark, since it lacked over a fifth of the levels. It gave no value for 1 more. As it's run here, against 33 measured levels of 4d and 5d metals on a site (21 in Si or Ge), this method was 0.12 eV off on average, or 10% of the gap (32% at worst), and mostly too high, where guessing mid-gap is 26% off. Any that it didn't find in the gap (6) count as at its edge. That passed our mark. The tests of the method as it's run here weren't blind: the calculation, and our rules for which values count, were refined after results on those cases had been seen, though nothing was fitted to them."}, "values": {"host_band_gap_eV": 4.94, "stable_charges": [6, 5, 4, 3, 2, 1, 0], "further_charges_may_be_stable": true, "transition_levels": [{"charges": "+6/+5", "above_valence_band_eV": 2.08, "below_conduction_band_eV": 2.87}, {"charges": "+5/+4", "above_valence_band_eV": 2.42, "below_conduction_band_eV": 2.53}, {"charges": "+4/+3", "above_valence_band_eV": 2.55, "below_conduction_band_eV": 2.4}, {"charges": "+3/+2", "above_valence_band_eV": 3.41, "below_conduction_band_eV": 1.54}, {"charges": "+2/+1", "above_valence_band_eV": 3.51, "below_conduction_band_eV": 1.43}, {"charges": "+1/0", "above_valence_band_eV": 3.97, "below_conduction_band_eV": 0.98}], "capture_of_a_carrier": {"charge_before": 5, "captures": "electron", "zero_phonon_line_eV": 2.53, "relaxation_energy_eV": 1.04, "mean_phonon_energy_meV": 62, "huang_rhys_factor": 16.8, "classical_barrier_to_nonradiative_capture_eV": 0.53, "emission_peak_if_radiative_eV": 1.48, "emission_width_at_300_K_eV": 0.65}}}, "DD-RSH-CAM": {"method": {"name": "DD-RSH-CAM supercell at one k-point, with the atoms relaxed from where r²SCAN left them after a search in PBEsol, and corrected for its size, with r²SCAN's changes of energy in a larger supercell of 160 atoms", "program": "Our DFT code, after the semilocal runs in VASP 6.6.1, with our own scripts for the search, the relaxations and the size correction", "known_error": "As it's run here, against 9 measured levels of interstitials (all in Si or Ge), this method was 0.23 eV off on average, or 20% of the gap (54% at worst), and mostly too high, where guessing mid-gap is 26% off. Any that it didn't find in the gap (2) count as at its edge. That missed our pass mark, since it lacked over a fifth of the levels. It gave no value for 1 more. As it's run here, against 31 measured levels of 4d and 5d metals on a site (21 in Si or Ge), this method was 0.17 eV off on average, or 13% of the gap (32% at worst), and mostly too high, where guessing mid-gap is 25% off. Any that it didn't find in the gap (6) count as at its edge. That passed our mark. It gave no value for 2 more. The tests of the method as it's run here weren't blind: the calculation, and our rules for which values count, were refined after results on those cases had been seen, though nothing was fitted to them."}, "values": {"host_band_gap_eV": 6.22, "stable_charges": [6, 5, 4, 3, 2, 1, 0], "further_charges_may_be_stable": true, "transition_levels": [{"charges": "+6/+5", "above_valence_band_eV": 2.9, "below_conduction_band_eV": 3.32}, {"charges": "+5/+4", "above_valence_band_eV": 3.27, "below_conduction_band_eV": 2.95}, {"charges": "+4/+3", "above_valence_band_eV": 3.42, "below_conduction_band_eV": 2.8}, {"charges": "+3/+2", "above_valence_band_eV": 4.51, "below_conduction_band_eV": 1.71}, {"charges": "+2/+1", "above_valence_band_eV": 4.58, "below_conduction_band_eV": 1.64}, {"charges": "+1/0", "above_valence_band_eV": 5.01, "below_conduction_band_eV": 1.21}], "capture_of_a_carrier": {"charge_before": 4, "captures": "hole", "zero_phonon_line_eV": 3.27, "relaxation_energy_eV": 1.31, "mean_phonon_energy_meV": 65, "huang_rhys_factor": 20.1, "classical_barrier_to_nonradiative_capture_eV": 0.73, "emission_peak_if_radiative_eV": 1.96, "emission_width_at_300_K_eV": 0.75}}}}, "agreement": "The functionals r²SCAN, HSE06 and DD-RSH-CAM agree that this defect can turn positive (a donor level), and that it is stable at a charge of +6, +5, +4, +3, +2, +1 and 0. A level counts here however deep it is, and needn't dope the crystal. Further charges may be stable in each. Of the levels that can be compared, (+6/+5) differs most: r²SCAN, HSE06 and DD-RSH-CAM put it 39%, 42% and 47% of the way up their gaps, and differ by 8% of the gap. These results aren't independent: the hybrids start from r²SCAN's structures and spins, or from each other's, and try no other charge, and r²SCAN takes HSE06's band edges.", "formation_energy_from_the_elements_in_mid_gap": {"about": "The guest comes from its element at 0 K, and any atom that it replaces returns to its own, so no compound limits their chemical potentials. The Fermi level is in the middle of HSE06's gap, and each method has its own lowest charge there. The elements have r²SCAN's structures and magnetic orders in each method, but for weak moments and moves worth under 0.05 eV, and any change that r²SCAN found in a larger supercell is added in each. Unless it's noted otherwise, the r²SCAN and rev-vdW-DF2 values are VASP's, shifted by our DFT code's difference from it on single points in r²SCAN. The HSE06 value comes from the same code and supercells as its levels, with no dispersion forces. The rev-vdW-DF2 value comes from single points in VASP on r²SCAN's structures and spins, at each charge within 0.5 eV of the lowest in r²SCAN. HSE06's and rev-vdW-DF2's formation energies haven't been checked against measurements. The charge in mid-gap is +3 in r²SCAN, +4 in HSE06, +3 in rev-vdW-DF2. HSE06's value rests on elemental W, and a hybrid is poorly suited to a metal with partly filled d bands.", "r²SCAN": {"program": "VASP, shifted towards our DFT code", "charge": 3, "energy_eV": 2.65}, "HSE06": {"program": "our DFT code", "charge": 4, "energy_eV": 2.4, "by_charge_with_fermi_level_at_valence_band_top_eV": {"+6": -11.99, "+5": -9.91, "+4": -7.49, "+3": -4.95, "+2": -1.54, "+1": 1.97, "0": 5.94}}, "rev-vdW-DF2": {"program": "VASP, shifted towards our DFT code", "charge": 3, "energy_eV": 3.27}, "agreement": {"on_the_sign": "they agree", "spread_eV": 0.87, "spread_as_percent_of_the_mean_size": 31}}, "explaining_quantities": {"about": "These are for the first supercell, and the charges that came out stable, except those whose energy is only an estimate. Each functional relaxes from the last one's structure, and stops once it's predicted to gain under 8 meV more (16 in r²SCAN, after its first step), so distances may be a few hundredths of an Å off its own minimum, or still the last one's. One k-point can split bonds that should be equal, by as much as 6% for a soft centre in a narrow gap, and so a splitting of that size doesn't show a real distortion. A guest's move off its site may be false too. Orbitals are Kohn–Sham ones at the supercell's one k-point, which misses the band edges, and count from that functional's own valence-band top with no correction for the cell's charge, so they aren't transition levels. The nearest atoms needn't all be bonded.", "host_band_edges_on_r²SCAN's_structure_with_the_mean_potentials_aligned": {"r²SCAN": {"valence_band_top_eV": 0.0, "conduction_band_bottom_eV": 3.9}, "HSE06": {"valence_band_top_eV": -0.68, "conduction_band_bottom_eV": 4.25}}, "host_static_permittivity_in_r²SCAN_principal_values": [17.3, 17.3, 17.3], "r²SCAN": {"moments_and_shares": "within VASP's atomic spheres", "by_charge": {"+6": {"nearest_atoms_Å": {"O": [1.94, 1.94, 1.94, 1.94, 1.94, 1.94]}, "largest_move_of_a_host_atom_Å": 0.68, "the_cell's_moment_μB": 0, "highest_filled_orbital": {"eV": -0.17, "percent_on_the_guest": 0}, "lowest_empty_orbital": {"eV": 2.59, "percent_on_the_guest": 64}}, "+5": {"nearest_atoms_Å": {"O": [1.92, 1.92, 2.03, 2.03, 2.03, 2.03]}, "largest_move_of_a_host_atom_Å": 0.74, "the_cell's_moment_μB": 1, "moment_on_the_guest_μB": 0.69, "highest_filled_orbital": {"eV": 1.95, "percent_on_the_guest": 64}, "lowest_empty_orbital": {"eV": 2.81, "percent_on_the_guest": 62}}, "+4": {"nearest_atoms_Å": {"O": [2.05, 2.05, 2.07, 2.07, 2.07, 2.07]}, "largest_move_of_a_host_atom_Å": 0.55, "the_cell's_moment_μB": 2, "moment_on_the_guest_μB": 1.36, "highest_filled_orbital": {"eV": 2.01, "percent_on_the_guest": 63}, "lowest_empty_orbital": {"eV": 2.88, "percent_on_the_guest": 76}}, "+3": {"nearest_atoms_Å": {"O": [2.14, 2.14, 2.14, 2.14, 2.14, 2.14]}, "largest_move_of_a_host_atom_Å": 0.41, "the_cell's_moment_μB": 3, "moment_on_the_guest_μB": 2.14, "highest_filled_orbital": {"eV": 1.99, "percent_on_the_guest": 72}, "lowest_empty_orbital": {"eV": 3.34, "percent_on_the_guest": 58}}, "+2": {"nearest_atoms_Å": {"O": [2.16, 2.16, 2.21, 2.21, 2.22, 2.22]}, "largest_move_of_a_host_atom_Å": 0.38, "the_cell's_moment_μB": 2, "moment_on_the_guest_μB": 1.45, "highest_filled_orbital": {"eV": 2.64, "percent_on_the_guest": 67}, "lowest_empty_orbital": {"eV": 3.22, "percent_on_the_guest": 61}}, "+1": {"nearest_atoms_Å": {"O": [2.27, 2.27, 2.27, 2.27, 2.27, 2.27]}, "largest_move_of_a_host_atom_Å": 0.27, "the_cell's_moment_μB": 1, "moment_on_the_guest_μB": 0.68, "highest_filled_orbital": {"eV": 2.59, "percent_on_the_guest": 69}, "lowest_empty_orbital": {"eV": 3.59, "percent_on_the_guest": 59}}, "0": {"nearest_atoms_Å": {"O": [2.32, 2.32, 2.32, 2.32, 2.32, 2.32]}, "largest_move_of_a_host_atom_Å": 0.22, "the_cell's_moment_μB": 0, "highest_filled_orbital": {"eV": 2.79, "percent_on_the_guest": 65}, "lowest_empty_orbital": {"eV": 4.05, "percent_on_the_guest": 1}}}}, "HSE06": {"moments_and_shares": "Hirshfeld's and Voronoi's, in our DFT code", "by_charge": {"+6": {"nearest_atoms_Å": {"O": [1.92, 1.92, 1.92, 1.92, 1.92, 1.92]}, "largest_move_of_a_host_atom_Å": 0.69, "the_cell's_moment_μB": 0, "highest_filled_orbital": {"eV": -0.17, "percent_on_the_guest": 0}, "lowest_empty_orbital": {"eV": 3.92, "percent_on_the_guest": 42}}, "+5": {"nearest_atoms_Å": {"O": [1.91, 1.91, 2.02, 2.02, 2.02, 2.02]}, "largest_move_of_a_host_atom_Å": 0.77, "the_cell's_moment_μB": 1, "moment_on_the_guest_μB": 0.63, "highest_filled_orbital": {"eV": 2.18, "percent_on_the_guest": 48}, "lowest_empty_orbital": {"eV": 4.08, "percent_on_the_guest": 40}}, "+4": {"nearest_atoms_Å": {"O": [2.03, 2.03, 2.06, 2.06, 2.06, 2.06]}, "largest_move_of_a_host_atom_Å": 0.57, "the_cell's_moment_μB": 2, "moment_on_the_guest_μB": 1.23, "highest_filled_orbital": {"eV": 2.37, "percent_on_the_guest": 47}, "lowest_empty_orbital": {"eV": 4.25, "percent_on_the_guest": 56}}, "+3": {"nearest_atoms_Å": {"O": [2.14, 2.14, 2.14, 2.14, 2.14, 2.14]}, "largest_move_of_a_host_atom_Å": 0.4, "the_cell's_moment_μB": 3, "moment_on_the_guest_μB": 1.99, "highest_filled_orbital": {"eV": 2.23, "percent_on_the_guest": 58}, "lowest_empty_orbital": {"eV": 4.53, "percent_on_the_guest": 33}}, "+2": {"nearest_atoms_Å": {"O": [2.17, 2.17, 2.22, 2.22, 2.22, 2.22]}, "largest_move_of_a_host_atom_Å": 0.37, "the_cell's_moment_μB": 2, "moment_on_the_guest_μB": 1.36, "highest_filled_orbital": {"eV": 3.06, "percent_on_the_guest": 51}, "lowest_empty_orbital": {"eV": 4.41, "percent_on_the_guest": 38}}, "+1": {"nearest_atoms_Å": {"O": [2.27, 2.27, 2.27, 2.27, 2.27, 2.27]}, "largest_move_of_a_host_atom_Å": 0.26, "the_cell's_moment_μB": 1, "moment_on_the_guest_μB": 0.67, "highest_filled_orbital": {"eV": 3.01, "percent_on_the_guest": 54}, "lowest_empty_orbital": {"eV": 4.78, "percent_on_the_guest": 38}}, "0": {"nearest_atoms_Å": {"O": [2.33, 2.33, 2.33, 2.33, 2.33, 2.33]}, "largest_move_of_a_host_atom_Å": 0.21, "the_cell's_moment_μB": 0, "highest_filled_orbital": {"eV": 3.29, "percent_on_the_guest": 51}, "lowest_empty_orbital": {"eV": 5.11, "percent_on_the_guest": 0}}}}, "DD-RSH-CAM": {"moments_and_shares": "Hirshfeld's and Voronoi's, in our DFT code", "by_charge": {"+6": {"nearest_atoms_Å": {"O": [1.9, 1.9, 1.9, 1.9, 1.9, 1.9]}, "largest_move_of_a_host_atom_Å": 0.71, "the_cell's_moment_μB": 0, "highest_filled_orbital": {"eV": -0.18, "percent_on_the_guest": 0}, "lowest_empty_orbital": {"eV": 5.4, "percent_on_the_guest": 39}}, "+5": {"nearest_atoms_Å": {"O": [1.89, 1.89, 2.0, 2.0, 2.01, 2.01]}, "largest_move_of_a_host_atom_Å": 0.79, "the_cell's_moment_μB": 1, "moment_on_the_guest_μB": 0.67, "highest_filled_orbital": {"eV": 2.31, "percent_on_the_guest": 50}, "lowest_empty_orbital": {"eV": 5.58, "percent_on_the_guest": 35}}, "+4": {"nearest_atoms_Å": {"O": [2.02, 2.02, 2.04, 2.04, 2.05, 2.05]}, "largest_move_of_a_host_atom_Å": 0.58, "the_cell's_moment_μB": 2, "moment_on_the_guest_μB": 1.3, "highest_filled_orbital": {"eV": 2.55, "percent_on_the_guest": 49}, "lowest_empty_orbital": {"eV": 5.85, "percent_on_the_guest": 55}}, "+3": {"nearest_atoms_Å": {"O": [2.13, 2.13, 2.13, 2.13, 2.13, 2.13]}, "largest_move_of_a_host_atom_Å": 0.41, "the_cell's_moment_μB": 3, "moment_on_the_guest_μB": 2.08, "highest_filled_orbital": {"eV": 2.38, "percent_on_the_guest": 59}, "lowest_empty_orbital": {"eV": 6.05, "percent_on_the_guest": 24}}, "+2": {"nearest_atoms_Å": {"O": [2.17, 2.16, 2.22, 2.22, 2.22, 2.22]}, "largest_move_of_a_host_atom_Å": 0.37, "the_cell's_moment_μB": 2, "moment_on_the_guest_μB": 1.43, "highest_filled_orbital": {"eV": 3.57, "percent_on_the_guest": 53}, "lowest_empty_orbital": {"eV": 5.95, "percent_on_the_guest": 32}}, "+1": {"nearest_atoms_Å": {"O": [2.27, 2.27, 2.27, 2.27, 2.27, 2.27]}, "largest_move_of_a_host_atom_Å": 0.26, "the_cell's_moment_μB": 1, "moment_on_the_guest_μB": 0.7, "highest_filled_orbital": {"eV": 3.45, "percent_on_the_guest": 55}, "lowest_empty_orbital": {"eV": 6.25, "percent_on_the_guest": 31}}, "0": {"nearest_atoms_Å": {"O": [2.33, 2.33, 2.33, 2.33, 2.33, 2.33]}, "largest_move_of_a_host_atom_Å": 0.2, "the_cell's_moment_μB": 0, "highest_filled_orbital": {"eV": 3.8, "percent_on_the_guest": 52}, "lowest_empty_orbital": {"eV": 6.42, "percent_on_the_guest": 1}}}}}, "structure": {"host": {"relaxed_in": "r²SCAN", "relaxed_by": "our DFT code", "cell": {"a": 11.379}, "sites": [["La", "8a", 0, 0, 0], ["La", "24d", 0.2789, 0, 0.25], ["O", "48e", 0.102, 0.1393, 0.6285]], "starting_structure": "a calculated one from the Materials Project"}, "defect_in_r²SCAN": {"supercell_vectors_Å": [[0.0, 0.0, -11.379], [0.0, 11.379, 0.0], [11.379, 0.0, 0.0]], "the_16_nearest_atoms_from_the_guest_by_charge_Å": {"+6": [["O", -1.3, -0.71, -1.24], ["O", 0.71, 1.24, -1.3], ["O", -0.71, -1.24, 1.31], ["O", -1.24, 1.31, 0.72], ["O", 1.24, -1.3, -0.71], ["O", 1.31, 0.71, 1.24], ["La", 0.03, -0.19, -3.22], ["La", -0.2, -3.22, -0.03], ["La", -3.22, -0.03, 0.2], ["La", -0.03, 0.2, 3.22], ["La", 0.2, 3.22, 0.03], ["La", 3.23, 0.03, -0.2], ["O", -4.12, 1.25, -1.44], ["O", 1.44, -4.12, 1.25], ["O", -1.44, 4.12, -1.25], ["O", 1.25, -1.44, 4.12]], "+5": [["O", -1.25, 1.32, 0.63], ["O", 1.25, -1.32, -0.63], ["O", -1.35, -0.85, -1.25], ["O", 1.35, 0.85, 1.25], ["O", 0.85, 1.27, -1.33], ["O", -0.85, -1.27, 1.33], ["La", -0.02, 0.2, 3.14], ["La", 0.02, -0.2, -3.14], ["La", -0.25, -3.19, -0.02], ["La", 0.25, 3.19, 0.02], ["La", 3.2, 0.09, -0.19], ["La", -3.2, -0.09, 0.19], ["O", -4.11, 1.23, -1.44], ["O", 4.11, -1.23, 1.44], ["O", -1.24, 1.43, -4.11], ["O", 1.24, -1.43, 4.11]], "+4": [["O", -1.29, 1.37, 0.81], ["O", 1.29, -1.37, -0.81], ["O", 0.86, 1.28, -1.37], ["O", -0.86, -1.28, 1.37], ["O", -1.37, -0.86, -1.29], ["O", 1.37, 0.86, 1.29], ["La", -0.04, 0.23, 3.12], ["La", 0.04, -0.23, -3.12], ["La", -0.24, -3.12, -0.04], ["La", 0.24, 3.12, 0.04], ["La", 3.13, 0.05, -0.23], ["La", -3.13, -0.05, 0.23], ["O", -1.24, 1.42, -4.1], ["O", -1.42, 4.1, -1.24], ["O", 1.24, -1.42, 4.1], ["O", -4.1, 1.24, -1.42]], "+3": [["O", -0.99, -1.28, 1.4], ["O", -1.4, -0.99, -1.28], ["O", 1.4, 0.99, 1.28], ["O", -1.28, 1.4, 0.99], ["O", 1.28, -1.4, -0.99], ["O", 0.99, 1.28, -1.4], ["La", 0.03, -0.26, -3.07], ["La", -0.27, -3.07, -0.03], ["La", 0.27, 3.07, 0.03], ["La", -0.03, 0.26, 3.07], ["La", 3.07, 0.03, -0.26], ["La", -3.07, -0.04, 0.26], ["O", -1.25, 1.42, -4.07], ["O", 1.25, -1.42, 4.07], ["O", -1.42, 4.07, -1.25], ["O", 1.42, -4.07, 1.25]], "+2": [["O", 1.29, -1.42, -1.0], ["O", -1.29, 1.42, 1.01], ["O", -1.45, -1.08, -1.28], ["O", 1.45, 1.08, 1.28], ["O", 1.08, 1.32, -1.41], ["O", -1.08, -1.32, 1.41], ["La", 0.02, -0.26, -2.97], ["La", -0.02, 0.26, 2.97], ["La", 3.04, 0.05, -0.26], ["La", -3.05, -0.05, 0.26], ["La", 0.28, 3.05, 0.02], ["La", -0.28, -3.05, -0.02], ["O", 1.26, -1.42, 4.06], ["O", -1.26, 1.42, -4.06], ["O", 4.06, -1.25, 1.43], ["O", -4.06, 1.25, -1.43]], "+1": [["O", -1.31, 1.46, 1.13], ["O", 1.31, -1.46, -1.13], ["O", 1.13, 1.31, -1.46], ["O", -1.13, -1.31, 1.46], ["O", -1.46, -1.13, -1.31], ["O", 1.46, 1.13, 1.31], ["La", -0.03, 0.27, 2.98], ["La", 0.03, -0.27, -2.98], ["La", -2.98, -0.03, 0.27], ["La", -0.27, -2.98, -0.03], ["La", 0.27, 2.98, 0.03], ["La", 2.98, 0.03, -0.27], ["O", -1.27, 1.42, -4.05], ["O", 1.27, -1.42, 4.05], ["O", -4.05, 1.27, -1.42], ["O", -1.42, 4.05, -1.27]], "0": [["O", -1.48, -1.21, -1.31], ["O", -1.31, 1.48, 1.21], ["O", 1.31, -1.48, -1.21], ["O", 1.21, 1.31, -1.48], ["O", 1.48, 1.21, 1.31], ["O", -1.21, -1.31, 1.48], ["La", 0.25, 2.93, 0.0], ["La", 2.93, 0.0, -0.25], ["La", 0.0, -0.25, -2.93], ["La", -0.25, -2.93, 0.0], ["La", 0.0, 0.25, 2.93], ["La", -2.94, 0.0, 0.25], ["O", 4.06, -1.28, 1.44], ["O", -1.44, 4.07, -1.28], ["O", -1.28, 1.44, -4.06], ["O", 1.28, -1.44, 4.07]]}}}, "notes": {"on all the methods": ["Charges from +6 to 0 were calculated, in a supercell of 80 atoms whose images lie 11.4 Å apart. There, at one mean-value k-point, away from Γ, VASP relaxed 111 defect structures with PBEsol, and then, with r²SCAN, the best at each charge that the defect held. A relaxation stops, often at its first step in the second functional, once it is predicted to gain under 4 meV more in the first or 8 meV in the second (16 after its first step), and that gain is counted. One that runs out of steps may have up to 50 meV left. The size correction (after Kumagai and Oba) uses a static permittivity of 17.3. Of the structures in PBEsol, 84 began from random places, at charges of +6, +5, +4, +3, +2, +1 and 0. Where PBEsol left other forms near the best there, the lowest few were relaxed in r²SCAN too. That stage found no clearly lower state that is counted. Since the first supercell's size can decide between close structures, two more of them, at charges of +5 and +4, were relaxed in r²SCAN in a larger one too. No clearly lower state came of that.", "Only its likeliest places and some random ones were calculated, so a lower one may have been missed.", "A guest that takes a host atom's site, and leaves that atom between the others, can count as this defect too, but the search often misses such forms. The values aren't compared with those of the two as separate defects, which may cost less.", "Only the nearest neighbours are listed, so longer bonds may be left out.", "Every value leaves out spin–orbit coupling, which in r²SCAN hardly changes the host's gap. It is strong in the 5d shell of W, so any level or spin that involves that shell is less sure.", "The host was relaxed with its symmetry kept. On a coarser k-mesh that both codes took, VASP's gap with the supercell's PAW files differs from our DFT code's in HSE06 by +0.018 eV (+0.4%), and in DD-RSH-CAM by −0.001 eV (+0.0%).", "DD-RSH-CAM's share of exact exchange comes from the electronic permittivity in r²SCAN, and wasn't made self-consistent. Fitted to the screening in the random-phase approximation on r²SCAN's bands, its inverse range is 1.35 Å⁻¹.", "The search can still miss a lower structure. In 91 settled defects of a random sample, twelve further random starting structures at each charge that they held lowered the least energy at some Fermi level by over 0.1 eV in 11, in r²SCAN's first supercell. The median of those falls was 0.4 eV (17% of the gap), and the largest 1.9 eV. Counting unstable charges too, 27 of 424 states fell by over 0.1 eV. This record's values include no such further random structures.", "To scale any error here, 0.1 eV is 2% of this crystal's gap in HSE06. The tests and other runs of ours that the methods' notes cite mostly used earlier builds of the programs."], "on r²SCAN": ["Aligned by the mean electrostatic potential, HSE06's valence-band top lies 0.67 eV below r²SCAN's, and its conduction-band bottom 0.35 eV above r²SCAN's, whose gap is 3.90 eV with the supercell's settings. Unless it is said below, a deep level stays put while those edges move, so its depth changes by that edge's shift.", "With r²SCAN, VASP also relaxed the states that are stable or nearly so in a larger supercell, of 160 atoms whose images lie 16.1 Å apart, and corrected them likewise. That changed their energies by +0.30 eV at +6, +0.23 eV at +5, +0.11 eV at +4, +0.03 eV at +3, −0.03 eV at +2, −0.03 eV at +1 and −0.03 eV at 0. The results include those changes, while the structures and the relaxation that follows a capture are the first cell's. Any other charge takes the change of the nearest one that was repeated. Counting from the valence-band top, the first cell alone gave (+6/+5) at 2.00 eV; (+5/+4) at 2.38 eV; (+4/+3) at 2.51 eV; (+3/+2) at 3.28 eV; (+2/+1) at 3.33 eV; (+1/0) at 3.80 eV. A still larger cell might move (+5/+4) by up to as much again, either way.", "At a charge of +4, with two unpaired electrons and 78% of the atoms' spin on one W, it has 6 O at 2.06 Å. At a charge of +3, with three unpaired electrons and 81% of the atoms' spin on one W, it has 6 O at 2.14 Å. At a charge of +5, with one unpaired electron and 76% of the atoms' spin on one W, it has 6 O at 1.92 to 2.03 Å, and 2 O atoms have moved 0.7 Å towards it. At a charge of +2, with two unpaired electrons and 82% of the atoms' spin on one W, it has 6 O at 2.16 to 2.22 Å. At a charge of +6, it has 6 O at 1.94 Å.", "At a charge of +4 the defect can capture an electron from the conduction-band bottom, which frees 2.50 eV. The atoms then move, by 2.7 amu^½ Å in mass-weighted distance, and give 1.04 eV to phonons, so the emission peaks at 1.45 eV. Of that relaxation, 0.33 eV is the correction for the cell's size, mostly for the ions' polarisation beyond it. The motion and its forces are only those within the cell. By the forces that set off that motion, the phonons' mean energy is 48 meV, and so the Huang–Rhys factor is 22. That makes the band 0.53 eV wide at half its height in the cold, and 0.62 eV at 300 K. The two states' parabolas cross 0.50 eV up, which is the classical barrier to capture without light. Any error in HSE06's gap passes into these energies. Stiff modes rule the phonons' mean energy, so the Huang–Rhys factor is a lower bound. This isn't the light of a transition within W's own d or f shells, which wasn't calculated. In our tests of an earlier version of this method in GaN, emission peaks were 0.15 to 0.9 eV too low, or 4 to 26% of its gap.", "Where W has a partly filled d or f shell, its levels are less sure, since r²SCAN misplaces such a shell. Much of the conduction-band bottom lies on La, whose 4f levels r²SCAN misplaces, so the defect's levels are less sure than usual. No run was made at a negative charge, since the search stops where PBEsol shows no level of the defect's own for more electrons, so such a state isn't ruled out. At a charge of +6 the correction for the cell's size is 4.1 eV. It takes the charge as a point, and hasn't been tested here at so high a charge, so what rests on that state is less sure than usual.", "With the Fermi level less than 1.89 eV above the valence-band top its energy is below zero, so it would form until it had pushed the Fermi level back.", "The size correction reaches 4.1 eV in the first supercell, so the energy at a charge of +6, +5 and +4 is less sure. The charges +4 and +2 are stable by 0.08 eV at most, which is within this method's error, so they may not all be stable. Its structure at a charge of +1 and 0 isn't described here, and may differ by bonds that are broken or made. HSE06 often makes so wide a gap too narrow, by a few tenths of an eV or, in the widest, by over 2 eV, so levels may lie further from one edge or both than is given, and one just inside the true gap may be missed. The edges' error also passes into the formation energies of charged states, and of those with a shallow or localised carrier.", "The chemical potentials rest on energies at 0 K in r²SCAN, by our DFT code, of the elements, the host and any competing phases, each relaxed within its symmetry and searched for lower magnetic states in small cells. Those phases were picked from lists of known and predicted crystals by earlier calculations and learned potentials' estimates, so one may have been missed. Unmeasured cells that seem to be only the host with a little of the guest weren't counted."], "on HSE06": ["Our DFT code then relaxed the perfect cell and eight of the defect's structures in HSE06, on the same lattice. The perfect cell's atoms moved by up to 0.01 Å, which gained 0.01 eV, and the defect's structures were given the same moves beforehand. The valence-band top and the gap of 4.94 eV are HSE06's by our DFT code for the crystal's own cell, whose atoms were relaxed likewise, but on a k-mesh and with its symmetry kept. That widened the gap by 0.02 eV.", "At each structure's end our DFT code searched for a lower electronic state, with the net spin free. The atoms were held in that search, so it can miss a state that is lower only once they have moved. For the states that count it found none more than 0.03 eV lower.", "With r²SCAN, VASP also relaxed the states that are stable or nearly so in a larger supercell, of 160 atoms whose images lie 16.1 Å apart, and corrected them likewise. That changed their energies by +0.30 eV at +6, +0.23 eV at +5, +0.11 eV at +4, +0.03 eV at +3, −0.03 eV at +2, −0.03 eV at +1 and −0.03 eV at 0. HSE06 wasn't run in that cell, and its energies at those charges are given the same changes. A still larger cell might move a level by up to as much again, either way. Any other charge takes the change of the nearest one that was repeated.", "As the Fermi level rises through the gap, the defect's charge goes from +6 to +5, then +4, then +3, then +2, then +1, then 0. (+6/+5) lies 2.08 eV above the valence-band top and 2.87 eV below the conduction-band bottom. (+5/+4) lies 2.42 eV above the valence-band top and 2.53 eV below the conduction-band bottom. (+4/+3) lies 2.55 eV above the valence-band top and 2.40 eV below the conduction-band bottom. (+3/+2) lies 3.41 eV above the valence-band top and 1.54 eV below the conduction-band bottom. (+2/+1) lies 3.51 eV above the valence-band top and 1.43 eV below the conduction-band bottom. (+1/0) lies 3.97 eV above the valence-band top and 0.98 eV below the conduction-band bottom. No negative state was found to be stable in the gap.", "Counting from the valence-band top, the study from r²SCAN's energies, in HSE06's gap of 4.92 eV on r²SCAN's structure, has (+6/+5) at 1.93 eV; (+5/+4) at 2.26 eV; (+4/+3) at 2.43 eV; (+3/+2) at 3.22 eV; (+2/+1) at 3.33 eV; (+1/0) at 3.80 eV.", "At a charge of +4, with two unpaired electrons and 62% of the atoms' spin on one W, it has 6 O at 2.05 Å. At a charge of +5, with one unpaired electron and 63% of the atoms' spin on one W, it has 6 O at 1.91 to 2.02 Å, and 2 O atoms have moved 0.8 Å towards it. At a charge of +3, with three unpaired electrons and 66% of the atoms' spin on one W, it has 6 O at 2.14 Å. At a charge of +6, it has 6 O at 1.92 Å. At a charge of +2, with two unpaired electrons and 68% of the atoms' spin on one W, it has 6 O at 2.17 to 2.22 Å.", "The defect's own relaxation in HSE06 gained 0.06 eV at +6, 0.05 eV at +5, 0.04 eV at +4, 0.02 eV at +3, 0.02 eV at +2, 0.02 eV at +1 and 0.01 eV at 0.", "At a charge of +5 the defect can capture an electron from the conduction-band bottom, which frees 2.53 eV. The atoms then move, by 2.7 amu^½ Å in mass-weighted distance, and give 1.04 eV to phonons, so the emission peaks at 1.48 eV. Of that relaxation, 0.33 eV is the correction for the cell's size, mostly for the ions' polarisation beyond it. The motion and its forces are only those within the cell. By the forces that set off that motion, the phonons' mean energy is 62 meV, and so the Huang–Rhys factor is 17. That makes the band 0.60 eV wide at half its height in the cold, and 0.65 eV at 300 K. The two states' parabolas cross 0.53 eV up, which is the classical barrier to capture without light. Any error in HSE06's gap passes into these energies. Stiff modes rule the phonons' mean energy, so the Huang–Rhys factor is a lower bound. This isn't the light of a transition within W's own d or f shells, which wasn't calculated. This hybrid's light, as it's calculated here, wasn't checked against measurement.", "Where W has a partly filled d or f shell, its levels are less sure, since its starting structures and spins come from semilocal functionals, and a hybrid too can misplace such a shell. Much of the conduction-band bottom lies on La, whose 4f levels r²SCAN misplaces, so the defect's levels are less sure than usual. No run was made at a negative charge, since the search stops where PBEsol shows no level of the defect's own for more electrons, so such a state isn't ruled out. At a charge of +6 the correction for the cell's size is 3.3 eV. It takes the charge as a point, and hasn't been tested here at so high a charge, so what rests on that state is less sure than usual.", "The charges +4 and +2 are stable by 0.06 eV at most, which is within this method's error, so they may not all be stable. HSE06 often makes so wide a gap too narrow, by a few tenths of an eV or, in the widest, by over 2 eV, so levels may lie further from one edge or both than is given, and one just inside the true gap may be missed."], "on DD-RSH-CAM": ["Our DFT code then relaxed the perfect cell and eight of the defect's structures in DD-RSH-CAM, on the same lattice. The perfect cell's atoms moved by up to 0.01 Å, which gained 0.02 eV, and the defect's structures were given the same moves beforehand. The valence-band top and the gap of 6.22 eV are DD-RSH-CAM's by our DFT code for the crystal's own cell, whose atoms were relaxed likewise, but on a k-mesh and with its symmetry kept. That widened the gap by 0.03 eV. DD-RSH-CAM's share of exact exchange falls from 100% at short range to 25% at long range, which is the inverse of the crystal's electronic permittivity, and is half way between at 0.4 Å.", "At each structure's end our DFT code searched for a lower electronic state, with the net spin free. The atoms were held in that search, so it can miss a state that is lower only once they have moved. For the states that count it found none more than 0.03 eV lower.", "With r²SCAN, VASP also relaxed the states that are stable or nearly so in a larger supercell, of 160 atoms whose images lie 16.1 Å apart, and corrected them likewise. That changed their energies by +0.30 eV at +6, +0.23 eV at +5, +0.11 eV at +4, +0.03 eV at +3, −0.03 eV at +2, −0.03 eV at +1 and −0.03 eV at 0. DD-RSH-CAM wasn't run in that cell, and its energies at those charges are given the same changes. A still larger cell might move a level by up to as much again, either way. Any other charge takes the change of the nearest one that was repeated.", "As the Fermi level rises through the gap, the defect's charge goes from +6 to +5, then +4, then +3, then +2, then +1, then 0. (+6/+5) lies 2.90 eV above the valence-band top and 3.32 eV below the conduction-band bottom. (+5/+4) lies 3.27 eV above the valence-band top and 2.95 eV below the conduction-band bottom. (+4/+3) lies 3.42 eV above the valence-band top and 2.80 eV below the conduction-band bottom. (+3/+2) lies 4.51 eV above the valence-band top and 1.71 eV below the conduction-band bottom. (+2/+1) lies 4.58 eV above the valence-band top and 1.64 eV below the conduction-band bottom. (+1/0) lies 5.01 eV above the valence-band top and 1.21 eV below the conduction-band bottom. No negative state was found to be stable in the gap.", "Counting from the valence-band top, the study from r²SCAN's energies, in HSE06's gap of 4.9 eV, has (+6/+5) at 1.93 eV; (+5/+4) at 2.26 eV; (+4/+3) at 2.43 eV; (+3/+2) at 3.22 eV; (+2/+1) at 3.33 eV; (+1/0) at 3.80 eV. That puts (+6/+5) 3.00 eV, (+5/+4) 2.66 eV, (+4/+3) 2.50 eV, (+3/+2) 1.70 eV, (+2/+1) 1.60 eV and (+1/0) 1.12 eV below HSE06's conduction-band bottom.", "At a charge of +4, with two unpaired electrons and 65% of the atoms' spin on one W, it has 6 O at 2.02 to 2.05 Å. At a charge of +5, with one unpaired electron and 66% of the atoms' spin on one W, it has 6 O at 1.89 to 2.01 Å, and 2 O atoms have moved 0.8 Å towards it. At a charge of +3, with three unpaired electrons and 69% of the atoms' spin on one W, it has 6 O at 2.13 Å. At a charge of +6, it has 6 O at 1.90 Å, and 6 O atoms have moved 0.7 Å towards it. At a charge of +2, with two unpaired electrons and 71% of the atoms' spin on one W, it has 6 O at 2.16 to 2.22 Å.", "The defect's own relaxation in DD-RSH-CAM gained 0.19 eV at +6, 0.13 eV at +5, 0.09 eV at +4, 0.05 eV at +3, 0.04 eV at +2, 0.03 eV at +1 and 0.02 eV at 0.", "At a charge of +4 the defect can capture a hole from the valence-band top, which frees 3.27 eV. The atoms then move, by 2.7 amu^½ Å in mass-weighted distance, and give 1.31 eV to phonons, so the emission peaks at 1.96 eV. Of that relaxation, 0.34 eV is the correction for the cell's size, mostly for the ions' polarisation beyond it. The motion and its forces are only those within the cell. By the forces that set off that motion, the phonons' mean energy is 65 meV, and so the Huang–Rhys factor is 20. That makes the band 0.69 eV wide at half its height in the cold, and 0.75 eV at 300 K. The two states' parabolas cross 0.73 eV up, which is the classical barrier to capture without light. Any error in DD-RSH-CAM's gap passes into these energies. Stiff modes rule the phonons' mean energy, so the Huang–Rhys factor is a lower bound. This isn't the light of a transition within W's own d or f shells, which wasn't calculated. This hybrid's light, as it's calculated here, wasn't checked against measurement.", "Where W has a partly filled d or f shell, its levels are less sure, since its starting structures and spins come from semilocal functionals, and a hybrid too can misplace such a shell. Much of the conduction-band bottom lies on La, whose 4f levels r²SCAN misplaces, so the defect's levels are less sure than usual. No run was made at a negative charge, since the search stops where PBEsol shows no level of the defect's own for more electrons, so such a state isn't ruled out. At a charge of +6 the correction for the cell's size is 3.4 eV. It takes the charge as a point, and hasn't been tested here at so high a charge, so what rests on that state is less sure than usual.", "The charges +4 and +2 are stable by 0.07 eV at most, which is within this method's error, so they may not all be stable. In our tests on oxides of Zn, Cd or main-group metals, DD-RSH-CAM's gap was usually wider than the measured one, in nine of them by 0.7 eV on average. So this gap may be too wide, and levels may lie nearer one edge or both than is given."]}, "run_times": ["HSE06 single point, with a search for lower states, in our DFT code (80 atoms): 20 s on one H100.", "HSE06 relaxation, with a search for lower states, in our DFT code (80 atoms): 20 s on one H100.", "HSE06 band edges of the host in our DFT code (40 atoms): 65 s on 16 vCPUs (Intel Xeon).", "HSE06 relaxation of the host's own cell in our DFT code (40 atoms): 213 s on 8 vCPUs (Intel Xeon).", "HSE06 band edges of the host in our DFT code (40 atoms): 107 s on 8 vCPUs (AMD EPYC).", "HSE06 relaxation, with a search for lower states, in our DFT code, 8 runs (81 atoms): 763 to 5,699 s each on 8 vCPUs (AMD EPYC, Intel Xeon).", "DD-RSH-CAM single point, with a search for lower states, in our DFT code, 2 runs (80 to 81 atoms): 868 to 4,039 s each on 8 vCPUs (AMD EPYC).", "DD-RSH-CAM relaxation, with a search for lower states, in our DFT code, 9 runs (80 to 81 atoms): 792 to 13,340 s each on 8 vCPUs (AMD EPYC, Intel Xeon).", "DD-RSH-CAM band edges of the host in our DFT code (40 atoms): 56 s on 16 vCPUs (AMD EPYC).", "DD-RSH-CAM relaxation of the host's own cell in our DFT code (40 atoms): 200 s on 8 vCPUs (AMD EPYC).", "DD-RSH-CAM band edges of the host in our DFT code (40 atoms): 292 s on 8 vCPUs (Intel Xeon).", "HSE06 single point, with a search for lower states, in our DFT code (81 atoms): 1,091 s on 8 vCPUs (AMD EPYC).", "HSE06 single point of a reference in our DFT code (1 atoms): 19 s on 8 vCPUs (AMD EPYC).", "r²SCAN single point, with a search for lower states, in our DFT code, 8 runs (80 to 81 atoms): 69 to 540 s each on 8 vCPUs (AMD EPYC, Intel Xeon).", "r²SCAN single point of a reference in our DFT code (1 atoms): 4 s on 8 vCPUs (AMD EPYC).", "G₀W₀ of the host in our DFT code (40 atoms): 53 s on 16 vCPUs (AMD EPYC).", "G₀W₀ of a doped supercell in our DFT code, 2 runs (81 atoms): 139 to 173 s each on 16 vCPUs (AMD EPYC, Intel Xeon)."]}